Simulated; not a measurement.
{"formula": "Ba2MgGe2O7", "space_group": "P-42_1m", "property": "point defect", "of": {"defect": "Ni on Mg's site"}, "method": {"name": "r²SCAN supercell at one k-point, searched from several starting structures in PBEsol, relaxed in VASP, given its energies by single points in our DFT code, corrected for its size, and set against HSE06's band edges", "program": "VASP 6.6.1 for the supercells' structures, with our DFT code for their energies, our DFT code for the band edges and the permittivity, and pydefect 0.10.1 for the correction", "known_error": "Twenty-nine levels of Ti to Cu, nearly all in tetrahedral semiconductors, were 0.2 eV from measured ones on average, but both in gaps of over 3.5 eV were 0.8 too high; formation energies were 0.5 eV off for Schottky and Frenkel pairs, nearly all in halides, and a like calculation of neutral oxygen vacancies was 0.8 eV off. All those tests but the oxygen vacancies' had VASP's energies for the supercells, and not our DFT code's. The cells weren't relaxed again in our DFT code, which would usually change the energies only slightly. A capture's relaxation and emission peak are more sensitive to that."}, "notes": ["Charges from +2 to −2 were calculated, in a supercell of 48 atoms whose images lie 10.1 Å apart. There, at one mean-value k-point, away from Γ, VASP relaxed 25 defect structures with PBEsol, and then, with r²SCAN, the best at each charge that the defect held. A relaxation stops, often at its first step in the second functional, once it is predicted to gain under 4 meV more in the first or 8 meV in the second, and that gain is counted. One that runs out of steps may have up to 50 meV left. The size correction (after Kumagai and Oba) uses a static permittivity of 7.7 to 8.9 by axis.", "The remaining notes are on the crystal's structure and ground state.", "The gap in r²SCAN is typically 20 to 30% too narrow, by our tests."], "caution": "Some of these results are doubtful; see the notes after them.", "values": {"host_band_gap_eV": 5.52, "stable_charges": [2, 1, 0, -1], "transition_levels": [{"charges": "+2/+1", "above_valence_band_eV": 0.34, "below_conduction_band_eV": 5.18}, {"charges": "+1/0", "above_valence_band_eV": 2.31, "below_conduction_band_eV": 3.21}, {"charges": "0/-1", "above_valence_band_eV": 5.24, "below_conduction_band_eV": 0.28}], "formation_energy_with_fermi_level_at_valence_band_top_eV": {"+2": -2.17, "+1": -1.82, "0": 0.48, "-1": 5.72, "-2": 11.27}, "formation_energy_with_fermi_level_in_mid_gap_eV": 0.48, "growth_for_these_energies": {"favours_the_defect": "most", "chemical_potentials_from_elements_at_0_K_eV": {"Ni": 0.0, "Mg": -3.86}, "in_equilibrium_with": ["solid BaGeO₃ from OQMD", "solid NiO from the Materials Project"]}, "unpaired_electrons": {"+2": null, "+1": 3, "0": 2, "-1": 1}, "capture_of_a_carrier": {"charge_before": 1, "captures": "electron", "zero_phonon_line_eV": 3.21, "relaxation_energy_eV": 1.14, "mean_phonon_energy_meV": 76, "huang_rhys_factor": null, "classical_barrier_to_nonradiative_capture_eV": null, "emission_peak_if_radiative_eV": 2.07, "emission_width_at_300_K_eV": 0.73}}, "structure": {"cell": {"a": 8.388, "c": 5.562}, "sites": [["Ba", "4e", 0.1651, 0.6651, 0.4911], ["Mg", "2a", 0, 0, 0], ["Ge", "4e", 0.3589, 0.8589, 0.0421], ["O", "2c", 0, 0.5, 0.8394], ["O", "4e", 0.3612, 0.8612, 0.7315], ["O", "8f", 0.0792, 0.1829, 0.8142]], "relaxed_in": "r²SCAN", "starting_structure": "a calculated one from the Materials Project"}, "ground_state": {"method": "r²SCAN", "program": "our DFT code", "energy_above_hull_meV_per_atom": 0, "magnetic_order": "none"}, "notes_on_the_results": {"notes": ["Aligned by the mean electrostatic potential, HSE06's valence-band top lies 0.80 eV below r²SCAN's, and its conduction-band bottom 0.33 eV above r²SCAN's, whose gap is 4.39 eV with the supercell's settings. Unless it is said below, a deep level stays put while those edges move, so its depth changes by that edge's shift.", "The formation energies and levels are from single points in our DFT code with r²SCAN, at the same k-point, on the structures that VASP relaxed: the perfect cell's and the defect's at charges of +2, +1, 0, −1 and −2. The elements' energies are our DFT code's too, as the chemical potentials are. The structures, the spins, the orbitals that decide which states count and the relaxation that follows a capture are VASP's. So are r²SCAN's own gap and band edges above, and the energy by which the perfect crystal traps a carrier, which therefore compares only roughly with the energies here.", "At a charge of 0, with two unpaired electrons and 88% of the atoms' spin on one Ni, it has 4 O at 1.93 to 1.96 Å, where Mg had 4 O at 1.97 Å. At a charge of −1, with one unpaired electron and 91% of the atoms' spin on one Ni, it has 3 O at 1.90 to 2.01 Å, where Mg had 4 O at 1.97 Å (of which 1 O is now 2.52 Å away), and lies 0.5 Å off the site. At a charge of +1, with three unpaired electrons and 69% of the atoms' spin on one Ni, it has 4 O at 1.85 Å, where Mg had 4 O at 1.97 Å. At a charge of +2, with four unpaired electrons and 55% of the atoms' spin on one Ni, it has 4 O at 1.82 Å, where Mg had 4 O at 1.97 Å.", "At a charge of −2 it or the atoms near it can rearrange, but the best such structure that was found misses being stable by 0.03 eV where it comes nearest: it has 2 O at 1.84 Å, where Mg had 4 O at 1.97 Å (of which 2 O are now 2.72 Å away), and lies 1.0 Å off the site.", "At a charge of +1 the defect can capture an electron from the conduction-band bottom, which frees 3.21 eV. The atoms then move, by 3.6 amu^½ Å in mass-weighted distance, and give 1.14 eV to phonons, so the emission peaks at 2.07 eV. Of that relaxation, 0.45 eV is the correction for the cell's size, mostly for the ions' polarisation beyond it. The motion and its forces are only those within the cell. By the forces that set off that motion, the phonons' mean energy is 76 meV. That makes the band 0.69 eV wide at half its height in the cold, and 0.73 eV at 300 K. The classical barrier to capture and the Huang–Rhys factor are too sensitive to the small forces that were left on the initial structure to be given. Any error in HSE06's gap passes into these energies. Stiff modes rule the phonons' mean energy, so a Huang–Rhys factor made from it would be a lower bound. This isn't the light of a transition within Ni's own d or f shells, which wasn't calculated. The electron is taken from its band's edge, though by this method it first traps itself in this crystal, by perhaps 0.24 eV, which would lower the zero-phonon line by as much. In our tests in GaN, this method's emission peaks were 0.15 to 0.9 eV too low.", "Where Ni has a partly filled d or f shell, its levels are less sure, since r²SCAN misplaces such a shell. The spin isn't settled, since with two unpaired electrons the charge of +2 lies only about 0.13 eV higher than with four.", "O₂ is taken as no richer than at 1000 K and 1 bar, and all else is at 0 K. With the Fermi level less than 1.82 eV above the valence-band top its energy is below zero, so it would form until it had pushed the Fermi level back.", "The level (+2/+1) lies inside r²SCAN's own valence band, and would leave the gap if it moved with that edge to HSE06's. The level (0/−1) lies inside r²SCAN's own conduction band, and would leave the gap if it moved with that edge to HSE06's. By this method, the last hole at a charge of +2 is bound hardly more deeply, if at all, than one that traps itself in the perfect crystal, which gains 0.82 eV with its self-interaction avoided. So it may belong or pass to the host, and that charge may not be stable. By this method, the last electron at a charge of −1 is bound hardly more deeply, if at all, than one that traps itself in the perfect crystal, which gains perhaps 0.24 eV with its self-interaction avoided. So it may belong or pass to the host, and that charge may not be stable. An electron that might trap itself beside it wasn't sought. Only the nearest neighbours are listed, so longer bonds may be left out. HSE06 often makes so wide a gap too narrow, by a few tenths of an eV or, in the widest, by over 2 eV, so levels may lie further from one edge or both than is given, and one just inside the true gap may be missed. The edges' error also passes into the formation energies of charged states, and of those with a shallow or localised carrier."]}, "run_times": {"this_property": ["Our DFT code, r²SCAN single point (24 atoms, 24 k-points): 16 s on 4 vCPUs (AMD EPYC).", "Our DFT code, HSE06 single point with band energies (24 atoms, 16 k-points, bands at 1 k-point): 65 s on 16 vCPUs (AMD EPYC).", "Our DFT code, r²SCAN single point with band energies (24 atoms, 54 k-points, bands at 4 k-points): 25 s on 4 vCPUs (AMD EPYC).", "Our DFT code, r²SCAN DFPT Γ-point phonons, permittivity and Born charges with their ground state (24 atoms, 24 k-points, further k-points of its own for the field's response): 76 s on 16 vCPUs (AMD EPYC).", "pydefect, finite-size charge corrections, 26 runs: 2 to 3 s each on 4 vCPUs (AMD EPYC), summing to 54 s.", "Our DFT code, r²SCAN single point, 6 runs (48 atoms, 1 k-point): from 35 s to 94 s (spin-polarised) on 4 vCPUs (Intel Xeon), summing to 6.5 min.", "Its runs, timed or not, include those on the perfect crystal, and any on an element, but not those behind its hull of competing phases."]}}